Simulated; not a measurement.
{"formula": "CdGaAlS4", "space_group": "I-4", "property": "spin–orbit splittings at the band edges", "method": {"name": "r²SCAN with spin–orbit coupling", "program": "dft", "known_error": "In our tests on 11 semiconductors with no atom heavier than tellurium, r²SCAN's split-off energies were typically 5% under the measured ones (in Carrier and Wei, arXiv:cond-mat/0403409), while its gaps are usually too narrow, and its spin splittings have had only one test against measurement (Sakano et al., arXiv:1205.3005)."}, "notes": ["The bands, and so the gap, were made self-consistent with spin–orbit coupling, with no atom moved.", "The remaining notes are on the crystal's structure and ground state.", "The gap in r²SCAN is typically 20 to 30% too narrow, by our tests."], "values": {"r²SCAN_gap_without_the_coupling_eV": 2.98, "r²SCAN_gap_with_the_coupling_eV": 2.97, "valence_top_at": "Γ", "conduction_bottom_at": "Γ", "valence_spin_splitting_meV": 0, "valence_spin_splitting_coefficient_α_eV_Å": "under 0.05", "conduction_spin_splitting_meV": 0, "conduction_spin_splitting_coefficient_α_eV_Å": "under 0.05"}, "structure": {"cell": {"a": 5.602, "c": 10.153}, "sites": [["Cd", "2a", 0, 0, 0], ["Ga", "2b", 0, 0, 0.5], ["Al", "2c", 0, 0.5, 0.25], ["S", "8g", 0.2239, 0.2361, 0.3641]], "relaxed_in": "r²SCAN", "starting_structure": "a calculated one, made by putting other elements into a structure from the Materials Project or the Crystallography Open Database and relaxing it with the learned potential PET-OMat"}, "ground_state": {"method": "r²SCAN", "program": "dft", "energy_above_hull_meV_per_atom": 1, "magnetic_order": "none"}, "notes_on_the_results": {"notes": ["Without the coupling, neither edge is a threefold level that lies clear of the other bands, so no split-off energy is given.", "Spins at the valence edge: the band's two branches lie within 1 meV of each other. Near Γ they have no splitting that is linear in k, or one with a coefficient under 0.05 eV Å. The fit gives about 0.023, which is too small to be resolved here.", "Spins at the conduction edge: the band's two branches lie within 1 meV of each other. Near Γ they have no splitting that is linear in k, or one with a coefficient under 0.05 eV Å."]}, "run_times": {"this_property": ["r²SCAN+SOC single point with band energies (7 atoms, 4×4×4 k-mesh, with a search for the band edges over many further k-points): 11 s on 16 vCPUs (Intel Xeon)."]}}